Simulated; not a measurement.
{"formula": "SrCuSb", "space_group": "P6_3/mmc", "property": "point defect", "of": {"defect": "Sn on Sb's site"}, "method": {"name": "r²SCAN+rVV10 supercell at one k-point, searched from several starting structures in PBEsol, corrected for its size, and set against HSE06's band edges", "program": "VASP 6.6.1, with our DFT code for the band edges and the permittivity, and pydefect 0.10.1 for the correction", "known_error": "Twenty-four acceptors' levels were 0.26 eV from measured ones on average, and mostly too deep; formation energies were 0.5 eV off for Schottky and Frenkel pairs, nearly all in halides, and a like calculation of neutral oxygen vacancies was 0.8 eV off; those tests had no host whose gap r²SCAN closes."}, "caution": "Some of these results are doubtful; see the notes after them.", "structure": {"cell": {"a": 4.494, "c": 8.806}, "sites": [["Sr", "2a", 0, 0, 0], ["Cu", "2c", "1/3", "2/3", 0.25], ["Sb", "2d", "1/3", "2/3", 0.75]], "relaxed_in": "r²SCAN+rVV10", "starting_structure": "a calculated one from the Materials Project"}, "values": {"host_band_gap_eV": 0.4, "stable_charges": [0, -1], "transition_levels": [{"charges": "0/-1", "above_valence_band_eV": 0.01, "below_conduction_band_eV": 0.4, "kind": "shallow acceptor"}], "formation_energy_with_fermi_level_at_valence_band_top_eV": {"0": 0.09, "-1": 0.1}, "formation_energy_with_fermi_level_in_mid_gap_eV": -0.1, "growth_for_these_energies": {"favours_the_defect": "most", "chemical_potentials_from_elements_at_0_K_eV": {"Sn": -0.3, "Sb": -1.14}, "in_equilibrium_with": ["elemental Cu", "solid Sr₄Sb₃ from OQMD", "solid SrCuSn₂ from the Materials Project"]}}, "ground_state": {"method": "r²SCAN+rVV10", "program": "our DFT code", "energy_above_hull_meV_per_atom": 0, "magnetic_order": "none"}, "notes_on_the_results": {"notes": ["Charges from +1 to −1 were calculated, in a supercell of 48 atoms whose images lie 11.8 Å apart. There, at one mean-value k-point, away from Γ, VASP relaxed eight defect structures with PBEsol, and then, with r²SCAN+rVV10, the best at each charge that the defect held. A relaxation stops, often at its first step in the second functional, once it is predicted to gain under 4 meV more in the first or 8 meV in the second, and that gain is counted. One that runs out of steps may have up to 50 meV left. The size correction (after Kumagai and Oba) uses a static permittivity of 16.2 to 18.4 by axis. That permittivity may not be converged.", "Aligned by the mean electrostatic potential, HSE06's valence-band top lies 0.24 eV below r²SCAN+rVV10's, and its conduction-band bottom 0.13 eV above r²SCAN+rVV10's, whose gap is 0.03 eV with the supercell's settings. Since its bands meet or nearly do, r²SCAN+rVV10's edges needn't be the same states as HSE06's, so whatever rests on them is rough. Spin–orbit coupling is left out, and may narrow that gap by up to a few tenths of an eV. Unless it is said below, a deep level stays put while those edges move, so its depth changes by that edge's shift.", "The level (0/−1) is shallow: no deeper state of its hole was found by a search that began in PBEsol, and a hydrogen-like model with a calculated band mass of 0.18 free-electron masses binds it by under 0.01 eV.", "At a charge of −1, it has 3 Cu at 2.58 Å and 6 Sr at 3.37 Å, where Sb had 3 Cu at 2.59 Å and 6 Sr at 3.40 Å.", "With the Fermi level less than 0.30 eV below the conduction-band bottom its energy is below zero, so it would form until it had pushed the Fermi level back.", "With so narrow a gap in r²SCAN the bands are far from parabolic, so the band mass is rough, and so is a shallow level's depth. Only the nearest neighbours are listed, so longer bonds may be left out.", "The remaining notes are on the crystal's structure and ground state.", "In r²SCAN+rVV10, a gap as narrow as this crystal's is often half the real one, or less.", "Spin–orbit coupling takes the ground state's density of states at the Fermi level from 0.00 to 0.09 per eV per atom."]}, "run_times": {"this_property": ["Our DFT code, r²SCAN single point, 2 runs (6 atoms): 6 s (75 k-points) and 8 s (405 k-points) on 4 vCPUs (AMD EPYC).", "Our DFT code, r²SCAN single point with band energies, 4 runs (6 atoms, 196 k-points): from 8 s (bands at 12 k-points) to 12 s (bands at 77 k-points) on 4 vCPUs (AMD EPYC), summing to 36 s.", "Our DFT code, HSE06 single point with band energies, 2 runs (6 atoms, 108 k-points): 23 s (bands at 1 k-point) and 45 s (bands at 3 k-points) on 16 vCPUs (AMD EPYC).", "Our DFT code, r²SCAN DFPT Γ-point phonons, permittivity and Born charges with their ground state (6 atoms, 405 k-points, 1,372-point k-mesh for the density and further k-points of its own for the field's response): 2.2 min on 16 vCPUs (AMD EPYC).", "pydefect, finite-size charge corrections, 7 runs: 2 to 3 s each on 4 vCPUs (AMD EPYC), summing to 17 s.", "Its runs, timed or not, include those on the perfect crystal, and any on an element, but not those behind its hull of competing phases."]}}